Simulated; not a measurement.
{"formula": "AgNbO3", "space_group": "Pm-3m", "property": "surface energy and band edges", "of": {"face": "(2 1 1)", "termination": "half a plane of O, with AgNbO at 0.81 Å beneath it as cut"}, "method": {"name": "r²SCAN on a slab", "program": "dft"}, "notes": ["The cut leaves half of one plane on each side, and a face that ends in a whole plane can have very different values.", "The cut breaks 26.0 Ag–O (2.80 Å) and 10.4 Nb–O (1.98 Å) bonds per nm², for the two new faces together.", "The slab is bare and stoichiometric. A learned potential (PET-OMat) chose its cut and starting positions, from which r²SCAN relaxed it, with its middle held.", "The remaining notes are on the crystal's structure and ground state.", "A real form can lie above another if it is made at high pressure or temperature. DFT can also misrank two forms, as r²SCAN puts rutile above anatase, and hcp Co above bcc.", "r²SCAN puts Cu's and Ag's filled d levels too high, so such a compound's gap is typically 0.8 to 1.5 eV too narrow, and can close."], "caution": "Some of these results are doubtful; see the notes after them.", "values": {"surface_energy_J_per_m2": null, "ionisation_energy_eV": null, "electron_affinity_eV": null}, "structure": {"cell": {"a": 3.961}, "sites": [["Ag", "1a", 0, 0, 0], ["Nb", "1b", 0.5, 0.5, 0.5], ["O", "3c", 0, 0.5, 0.5]], "relaxed_in": "r²SCAN", "starting_structure": "a calculated one from the Materials Project", "slab": {"atoms": 55, "thickness_A": 17.8, "surface_cell": {"a": 5.6, "b": 6.86, "gamma": 90.0}}}, "ground_state": {"method": "r²SCAN", "program": "dft", "energy_above_hull_meV_per_atom": 45, "magnetic_order": "none"}, "notes_on_the_results": {"notes": ["More than 3.5 Å below the face, neighbouring atoms move 0.5 Å against each other as the slab relaxes, so it may no longer be a piece of this crystal. So its figures are unreliable, and none is given as a value.", "The remaining notes are on the crystal's structure and ground state.", "The crystal lies 45 meV per atom above another structure of this formula, one built by analogy in space group C2/m.", "Another structure of this formula, a measured one (COD 1100916) in space group Pbcm, lies 29 meV per atom below the crystal."], "on_the_method": {"known_error": "None applies, since it gives no value."}}, "run_times": {"this_property": ["The learned potential PET-OMat, first guess at the structure, which DFT may not use (5 atoms): 8 s on 4 vCPUs (Intel Xeon).", "The learned potential PET-OMat, screening and relaxations of candidate slabs, 2 runs (at most 128 atoms): 1.9 min (1 face) and 4.6 min (7 faces) on 16 vCPUs (AMD EPYC).", "r²SCAN relaxation in a fixed cell, 4 runs (cell with vacuum): from 22 s (35 atoms, 9 k-points, 6 steps) to 73 s (90 atoms, 6 k-points, 11 steps) on 16 vCPUs (AMD EPYC), summing to 3.5 min.", "r²SCAN single point, 3 runs: from 6 s (5 atoms, 180 k-points) to 45 s (35 atoms, 12 k-points, cell with vacuum) on 4 vCPUs (AMD EPYC), summing to 66 s.", "r²SCAN single point, 4 runs (cell with vacuum): from 18 s (60 atoms, 4 k-points) to 39 s (90 atoms, 9 k-points) on 16 vCPUs (AMD EPYC), summing to 2.0 min.", "r²SCAN single point with band energies, 2 runs (cell with vacuum): 54 s (55 atoms, 12 k-points, bands at 22 k-points) and 1.7 min (90 atoms, 9 k-points, bands at 16 k-points) on 16 vCPUs (AMD EPYC).", "r²SCAN single point with band energies, 2 runs (5 atoms, bands at 1 k-point): 4 s (128 k-points) and 4 s (108 k-points) on 4 vCPUs (AMD EPYC).", "HSE06 single point with band energies (5 atoms, 128 k-points, bands at 1 k-point): 9 s on 16 vCPUs (AMD EPYC).", "HSE06 single point (60 atoms, 4 k-points, cell with vacuum): 78 s on 16 vCPUs (AMD EPYC).", "Together these used 4.3 vCPU-hours.", "These runs were for 2 cuts of its faces together."]}}